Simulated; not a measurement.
{"formula": "KCu4F8", "space_group": "C2/m", "property": "band gap", "method": {"name": "HSE06, without phonons or spin–orbit coupling", "program": "The DFT code, with its own PAW data", "known_error": "In our tests on 44 magnetic insulators of 3d metals, HSE06 missed the measured gap, mostly an edge of absorption, by 0.7 eV on average, and was usually too wide."}, "notes": ["The remaining notes are on the crystal's structure and ground state.", "Without a U, r²SCAN can turn an insulating oxide or halide with moments into a metal.", "r²SCAN can give a metal moments that are too large, or that the real one lacks, and can choose the wrong order."], "caution": "The crystal's structure or ground state is in some doubt; see the notes after the results.", "structure": {"cell": {"a": 11.659, "b": 5.912, "c": 8.017, "beta": 128.63}, "sites": [["K", "2a", 0, 0, 0], ["Cu", "4h", 0, 0.2494, 0.5], ["Cu", "4i", 0.2627, 0, 0.5197], ["F", "4i", 0.0002, 0, 0.6612], ["F", "4i", 0.4977, 0, 0.3386], ["F", "8j", 0.2344, 0.2415, 0.3259]], "relaxed_in": "r²SCAN", "starting_structure": "a calculated one from the Alexandria database"}, "values": {"band_gap_eV": 0.2, "gap_type": null, "least_direct_gap_eV": null, "sizes_of_the_largest_moments_within_atomic_spheres_μB": {"Cu": 0.67}}, "ground_state": {"method": "r²SCAN", "program": "dft", "energy_above_hull_meV_per_atom": 92, "band_gap_eV": 0.0, "magnetic_order": "ferromagnetic", "kind_of_order_is_decided_in_this_method": false}, "notes_on_the_results": {"notes": ["By itself the majority spin has a gap of 5.76 eV, and the minority spin one of 0.20.", "The band edges were sought over the whole zone, but the least direct gap wasn't.", "HSE06's state is the lowest that the DFT code found in a search among other orbitals, spin states and valences, in the ground state's cell and magnetic order.", "It lies 2.6 meV per atom below the state that HSE06 reaches without a search, which has no gap.", "Its electrons have less symmetry than the structure, which wasn't relaxed in that state.", "A distortion would probably widen the gap.", "The search can miss a lower state, and doesn't try orders of the charges or orbitals that need a larger cell.", "The gap is from a k-mesh of 75 points, and is 3% wider on one of 196.", "The remaining notes are on the crystal's structure and ground state.", "The magnetic order is undecided, since the lowest states are too close to rank with confidence.", "The ground state's Fermi level lies less than 0.1 eV above a gap of about 1.1 eV, with 1 electron between them for every 13 atoms."]}, "run_times": {"this_property": ["HSE06 single point (13 atoms, 75 k-points, spin-polarised): 64 s on 16 vCPUs (Intel Xeon).", "HSE06 search for a lower state of the electrons (13 atoms, 75 k-points, spin-polarised): 15 min on 16 vCPUs (Intel Xeon).", "HSE06 single point with a search for the band edges (13 atoms, 75 k-points, spin-polarised): 86 s on 16 vCPUs (Intel Xeon).", "HSE06 single point with a search for the band edges, on a denser k-mesh (13 atoms, 196 k-points, spin-polarised): 4.8 min on 16 vCPUs (Intel Xeon).", "Together these used 5.8 vCPU-hours."]}}